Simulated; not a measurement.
{"formula": "Ca2Bi10O17", "space_group": "P1", "property": "large polarons", "method": {"name": "r²SCAN+rVV10, by Fröhlich's model and Feynman's solution of it, from the band masses, the Born charges and the vibrations at Γ, with the response to a field in r²SCAN", "program": "dft", "known_error": "In our tests on six simple semiconductors and halides, the electrons' coupling lay within 20% of the value that follows from measurements in five (listed by Devreese, arXiv:cond-mat/0004497) and was half of it in CuCl (whose measured phonon we took from memory), and holes, edges of d or f bands and compounds of Pb, Bi or Po weren't tested."}, "notes": ["Spin–orbit coupling is left out. Where an edge is made of the levels of Bi, other than s levels, it can change that carrier's mass severalfold, and the other values change with the mass.", "Masses are in electron masses, at the polar phonons' energy from each band edge, and α is the Fröhlich coupling. The model leaves out short-range forces, which can trap a carrier whatever its α.", "Here k is in the reciprocal vectors of the cell that is given.", "The remaining notes are on the crystal's structure and ground state.", "Without spin–orbit coupling, a wide gap in r²SCAN+rVV10 of an oxide of Bi is typically within about 10% of the measured edge of absorption.", "With spin–orbit coupling a gap in r²SCAN+rVV10 is usually too narrow, so it needn't be nearer the real one than the gap without."], "caution": "The crystal's structure or ground state is in some doubt; see the notes after the results.", "structure": {"cell": {"a": 7.365, "b": 7.161, "c": 9.818, "alpha": 94.36, "beta": 103.15, "gamma": 104.34}, "sites": [["Ca", "1a", 0, 0, 0], ["Ca", "1a", 0.6227, 0.5106, 0.9799], ["Bi", "1a", 0.2355, 0.1349, 0.6963], ["Bi", "1a", 0.2123, 0.6278, 0.6357], ["Bi", "1a", 0.3117, 0.895, 0.3042], ["Bi", "1a", 0.4164, 0.4034, 0.3036], ["Bi", "1a", 0.5182, 1.0058, 1.0177], ["Bi", "1a", 0.6837, 0.1564, 0.6322], ["Bi", "1a", 0.7681, 0.6712, 0.6896], ["Bi", "1a", 0.8203, 0.8345, 0.3311], ["Bi", "1a", 0.9201, 0.3176, 0.2816], ["Bi", "1a", 1.1359, 0.518, 0.9833], ["O", "1a", 0.0316, 0.8154, 0.6373], ["O", "1a", 0.1451, 0.1606, 0.2268], ["O", "1a", 0.1579, 0.5546, 0.2726], ["O", "1a", 0.2424, 0.8179, 0.0822], ["O", "1a", 0.409, 0.4861, 0.1106], ["O", "1a", 0.2692, 0.1425, 0.9085], ["O", "1a", 0.3324, 0.6226, 0.8504], ["O", "1a", 0.3972, 0.9358, 0.6552], ["O", "1a", 0.5492, 0.3247, 0.7452], ["O", "1a", 0.5547, 0.7815, 0.3839], ["O", "1a", 0.5287, 0.1204, 0.2334], ["O", "1a", 0.7673, 0.5376, 0.3114], ["O", "1a", 0.7396, 0.8422, 0.1142], ["O", "1a", 0.7878, 0.2764, 0.0649], ["O", "1a", 0.8258, 0.0154, 0.7759], ["O", "1a", 0.8816, 0.6788, 0.9007], ["O", "1a", 0.9264, 0.4404, 0.6709]], "relaxed_in": "r²SCAN+rVV10", "starting_structure": "a calculated one from the Alexandria database"}, "values": {"electron_frohlich_coupling": 4.23, "electron_polaron_binding_meV": 189, "electron_polaron_mass_m_e": null, "hole_frohlich_coupling": null, "hole_polaron_binding_meV": null, "hole_polaron_mass_m_e": null, "mean_longitudinal_polar_phonon_meV": 43}, "ground_state": {"method": "r²SCAN+rVV10", "program": "dft", "energy_above_hull_meV_per_atom": 38, "magnetic_order": "none"}, "notes_on_the_results": {"notes": ["ε∞ is 5.40 and ε₀ is 34.5, and 1/ε∞ − 1/ε₀, as a mean over directions, is 0.153. The longitudinal polar modes that screen most lie between 16 and 81 meV. One mean stands for them only roughly.", "Electrons, at the zone-boundary point k = (0.5, 0, −0.5): the conductivity mass is 1.6, and α uses ⟨√m⟩² = 2.1. Summed over the polar modes, α is 4.23, and with a mean phonon of 42 meV the length √(ħ/2mω) is 6.6 Å. The polaron is bound by 189 meV, and its mass is 7.3. With the band's anisotropy, the coupling adds to the polaron's mass, to first order, as α = 6.16 would in a round band. By direction and band, the masses run from about 0.64 to 22 or more, so one mass stands for them only roughly. The polaron's mass counts as no value, since at so strong a coupling it rises steeply with any error in α, and the carrier may trap itself. Another valley at a point near k = (0.23, 0.39, 0.07), 0.05 eV further from the gap, is left out.", "Holes, at the zone-boundary point k = (0.5, −0.5, 0): the conductivity mass is 5.3, and α uses ⟨√m⟩² = 4.5. Summed over the polar modes, α is 6.18, and with a mean phonon of 43 meV the length √(ħ/2mω) is 4.5 Å. The polaron is bound by 297 meV, and its mass is 97. With the band's anisotropy, the coupling adds to the polaron's mass, to first order, as α = 8.42 would in a round band. By direction and band, the masses run from about 1.1 to 33 or more, so one mass stands for them only roughly. The polaron's binding and mass are unsure, since so strongly coupled a carrier may well trap itself and hop, which a large polaron's model doesn't describe. The conductivity mass and the polaron's mass are unsure, since they depend on how the band is interpolated and averaged between the calculated directions. None of these numbers for the holes counts as a value, since in some directions their band turns back short of the energy at which its mass is fitted, so that the fitted masses jump from one direction to the next, and since in r²SCAN+rVV10 another valley at a point near k = (0.09, −0.17, 0.36), or a flat stretch of the band, lies within 0.05 eV of their edge, and the model leaves that out.", "Each band within 0.12 eV of an edge is calculated out to 0.4 Å⁻¹ from it, and interpolated smoothly between the calculated directions. The conductivity mass is from the carriers' mean squared speed in those bands, by Boltzmann's weights. Their kT is set to two fifths of the phonons' energy, so that a parabolic band's current would be carried at that energy.", "For the coupling and the range of masses, a band is taken as a parabola in each direction, which understates α and the polaron's mass where it flattens further out. Where it doesn't reach the phonons' energy, the parabola is fitted where it comes nearest to that, and is rough. In the coupling, a split-off band counts by its Boltzmann factor at 300 K, or is left out if it's over 0.04 eV away and flat in some direction. A polaron's mass is the conductivity mass times the factor that Feynman's whole solution gives for the ellipsoid that best fits its band.", "The remaining notes are on the crystal's structure and ground state.", "The crystal's relaxation moved far from the starting structure.", "The ground state's band edges weren't searched for again with spin–orbit coupling, so its gap with that may be too wide."]}, "run_times": {"this_property": ["r²SCAN+rVV10 finite-difference Γ-point phonons with their ground state (29 atoms, 36 k-points): 22 min on 16 vCPUs (AMD EPYC).", "r²SCAN DFPT permittivity and Born charges with their ground state (29 atoms, 36 k-points, further k-points of its own for the field's response): 63 s on 16 vCPUs (AMD EPYC).", "r²SCAN+rVV10 single point with band energies (29 atoms, 24 k-points, bands at 189 k-points): 6 s on one H100 GPU.", "r²SCAN+rVV10 single point with band energies, 4 runs (29 atoms, 24 k-points): from 45 s (bands at 15 k-points) to 90 s (bands at 45 k-points) on 4 vCPUs, summing to 4.0 min.", "r²SCAN+rVV10 single point with band energies, 3 runs (29 atoms, 24 k-points): from 54 s (bands at 37 k-points) to 3.0 min (bands at 189 k-points) on 16 vCPUs (Intel Xeon), summing to 5.0 min.", "Together these used 7.7 vCPU-hours and 6 s of an H100."]}}